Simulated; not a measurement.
{"material": "amorphous Ti₀.₈Al₀.₂O₁.₉ on GaN", "family": "amorphous insulators on GaN and silicon carbide", "design": {"channel": "GaN", "host": "Ti", "guest": "Al", "share": 0.2, "nitrogen": 0}, "what": "one periodic stack of amorphous Ti₀.₈Al₀.₂O₁.₉ and GaN(0001), with two interfaces", "formula": "Al8Ga120Ti32H18N120O85", "method": "Quenched from the melt with the learned potential PET-MAD, and partly relaxed in r²SCAN with the channel's inner planes held. The barriers use this stack's line-up, HSE06 edges for the channel, and dielectric-dependent PBE0 edges for the vibrating glass. The channel is two mirrored halves, whose backs are capped with hydrogen and face each other across a gap.", "check_against_measurements": {"summary": "Barriers for holes were compared with 18 photoemission values from three groups, mostly of simple oxides on GaN. A change of insulator within one group's values was 0.63 eV off, against 1.03 eV for predicting no change, but among the metal oxides alone it was hardly better than predicting no change. Barriers for electrons failed the same check (1.6 eV off, no better than no change), and oxynitrides, the interface's own dipole and the other properties are unchecked.", "properties": {"barrier for holes": {"bar": "missed, with an error in a change of 0.63 eV, where 0.5 was allowed and predicting no change gives 1.03", "least_change_taken_as_resolved": "0.65 eV"}}, "failed": {"barrier for electrons": "an error in a change of 1.63 eV, against a bar of 0.50 and 1.60 for predicting no change"}}, "known_limit": "Against 12 measured cases on GaN and SiC, ten of this method's conduction edges were within about 0.8 eV, as often high as low. MgO's was about 3 eV too low, and that of an oxide of Al and Ti 1.5 eV too high. So a change in the barrier for electrons between insulators was no better than predicting none.", "caveats": ["By our own rule, a cell is partly crystallised if its cations' strongest Bragg peak is over half a perfect crystal's. Glassy ones have 0.15 to 0.4 of it, and some lie between.", "The hybrid's gaps of these glasses can miss those of real films by about 2 eV either way. Silica's is 9.9 eV against a measured 8.9 (Afanas'ev and Stesmans, 2000), and MgO's barriers on GaN are 2.3 eV for holes and 0.1 for electrons, against a measured 1.2 and 2.8 (Supardan and colleagues, 2019)."], "why_null": "On GaN, this method put the conduction edge about 3 eV too low for MgO, and 1.5 eV too high for an oxide of Al and Ti, so it gives no barrier for electrons for insulators like those.", "against_photoemission": "This very pair wasn't compared. In the check's TiO₂ on GaN, the insulator's conduction edge over the channel's valence edge is 0.53 eV above one group's measured value, and the barrier for holes is 0.34 eV above one group's measured value. This design may miss by another amount.", "quench_ps": 13.8, "partly_crystallised": false, "strongest_bragg_peak_of_the_cations": 0.179, "barriers_ev": {"electrons": null, "holes": 1.183}, "r2scan_gap_at_one_k_point_ev": 2.142, "largest_force_left_ev_angstrom": 0.16, "structure_from_learned_potential": {"lattice_angstrom": [[9.567, 5.524, 0.0], [-9.567, 5.524, 0.0], [0.0, 0.0, 45.634]], "sites_fractional": [["Ga", 0.9936, 0.5025, 0.6131], ["Ga", 0.1643, 0.8351, 0.6167], ["Ga", 0.9963, 0.001, 0.6143], ["Ga", 0.1631, 0.333, 0.6121], ["Ga", 0.3308, 0.6672, 0.6168], ["Ga", 0.3304, 0.1709, 0.6146], ["Ga", 0.4982, 0.5005, 0.615], ["Ga", 0.6625, 0.8329, 0.6148], ["Ga", 0.4935, 0.9988, 0.6161], ["Ga", 0.6659, 0.3359, 0.6148], ["Ga", 0.8259, 0.6675, 0.617], ["Ga", 0.8265, 0.1644, 0.6127], ["N", 0.1653, 0.6678, 0.6013], ["N", 0.3312, 0.004, 0.6014], ["N", 0.163, 0.1667, 0.5997], ["N", 0.3314, 0.5018, 0.6009], ["N", 0.4945, 0.8329, 0.6017], ["N", 0.4997, 0.3353, 0.6008], ["N", 0.6618, 0.667, 0.6004], ["N", 0.8278, 0.9977, 0.6], ["N", 0.6593, 0.1651, 0.6008], ["N", 0.8299, 0.5049, 0.6004], ["N", 0.9956, 0.8325, 0.6023], ["N", 0.9945, 0.3333, 0.6002], ["Ga", 0.1674, 0.6674, 0.5585], ["Ga", 0.3332, 0.0005, 0.5586], ["Ga", 0.1664, 0.1662, 0.5574], ["Ga", 0.334, 0.5013, 0.5581], ["Ga", 0.4991, 0.8331, 0.5586], ["Ga", 0.5001, 0.3338, 0.5581], ["Ga", 0.6664, 0.6667, 0.5581], ["Ga", 0.8325, 0.9991, 0.5577], ["Ga", 0.6649, 0.1661, 0.5581], ["Ga", 0.8326, 0.5012, 0.5579], ["Ga", 0.9993, 0.8325, 0.5589], ["Ga", 0.9992, 0.3334, 0.5575], ["N", 0.0, 0.5, 0.5439], ["N", 0.1667, 0.8333, 0.5439], ["N", 0.0, 0.0, 0.5439], ["N", 0.1667, 0.3333, 0.5439], ["N", 0.3333, 0.6667, 0.5439], ["N", 0.3333, 0.1667, 0.5439], ["N", 0.5, 0.5, 0.5439], ["N", 0.6667, 0.8333, 0.5439], ["N", 0.5, 0.0, 0.5439], ["N", 0.6667, 0.3333, 0.5439], ["N", 0.8333, 0.6667, 0.5439], ["N", 0.8333, 0.1667, 0.5439], ["Ga", 0.0, 0.5, 0.501], ["Ga", 0.1667, 0.8333, 0.501], ["Ga", 0.0, 0.0, 0.501], ["Ga", 0.1667, 0.3333, 0.501], ["Ga", 0.3333, 0.6667, 0.501], ["Ga", 0.3333, 0.1667, 0.501], ["Ga", 0.5, 0.5, 0.501], ["Ga", 0.6667, 0.8333, 0.501], ["Ga", 0.5, 0.0, 0.501], ["Ga", 0.6667, 0.3333, 0.501], ["Ga", 0.8333, 0.6667, 0.501], ["Ga", 0.8333, 0.1667, 0.501], ["N", 0.1667, 0.6667, 0.487], ["N", 0.3333, 1.0, 0.487], ["N", 0.1667, 0.1667, 0.487], ["N", 0.3333, 0.5, 0.487], ["N", 0.5, 0.8333, 0.487], ["N", 0.5, 0.3333, 0.487], ["N", 0.6667, 0.6667, 0.487], ["N", 0.8333, 1.0, 0.487], ["N", 0.6667, 0.1667, 0.487], ["N", 0.8333, 0.5, 0.487], ["N", 0.0, 0.8333, 0.487], ["N", 1.0, 0.3333, 0.487], ["Ga", 0.1667, 0.6667, 0.4441], ["Ga", 0.3333, 1.0, 0.4441], ["Ga", 0.1667, 0.1667, 0.4441], ["Ga", 0.3333, 0.5, 0.4441], ["Ga", 0.5, 0.8333, 0.4441], ["Ga", 0.5, 0.3333, 0.4441], ["Ga", 0.6667, 0.6667, 0.4441], ["Ga", 0.8333, 1.0, 0.4441], ["Ga", 0.6667, 0.1667, 0.4441], ["Ga", 0.8333, 0.5, 0.4441], ["Ga", 0.0, 0.8333, 0.4441], ["Ga", 1.0, 0.3333, 0.4441], ["N", 0.0, 0.5, 0.4301], ["N", 0.1667, 0.8333, 0.4301], ["N", 0.0, 0.0, 0.4301], ["N", 0.1667, 0.3333, 0.4301], ["N", 0.3333, 0.6667, 0.4301], ["N", 0.3333, 0.1667, 0.4301], ["N", 0.5, 0.5, 0.4301], ["N", 0.6667, 0.8333, 0.4301], ["N", 0.5, 0.0, 0.4301], ["N", 0.6667, 0.3333, 0.4301], ["N", 0.8333, 0.6667, 0.4301], ["N", 0.8333, 0.1667, 0.4301], ["Ga", 0.0, 0.5, 0.3872], ["Ga", 0.1667, 0.8333, 0.3872], ["Ga", 0.0, 0.0, 0.3872], ["Ga", 0.1667, 0.3333, 0.3872], ["Ga", 0.3333, 0.6667, 0.3872], ["Ga", 0.3333, 0.1667, 0.3872], ["Ga", 0.5, 0.5, 0.3872], ["Ga", 0.6667, 0.8333, 0.3872], ["Ga", 0.5, 0.0, 0.3872], ["Ga", 0.6667, 0.3333, 0.3872], ["Ga", 0.8333, 0.6667, 0.3872], ["Ga", 0.8333, 0.1667, 0.3872], ["N", 0.1667, 0.6667, 0.3732], ["N", 0.3333, 1.0, 0.3732], ["N", 0.1667, 0.1667, 0.3732], ["N", 0.3333, 0.5, 0.3732], ["N", 0.5, 0.8333, 0.3732], ["N", 0.5, 0.3333, 0.3732], ["N", 0.6667, 0.6667, 0.3732], ["N", 0.8333, 1.0, 0.3732], ["N", 0.6667, 0.1667, 0.3732], ["N", 0.8333, 0.5, 0.3732], ["N", 0.0, 0.8333, 0.3732], ["N", 1.0, 0.3333, 0.3732], ["H", 0.3333, 1.0, 0.3508], ["H", 0.1667, 0.1667, 0.3508], ["H", 0.3333, 0.5, 0.3508], ["H", 0.5, 0.8333, 0.3508], ["H", 0.6667, 0.6667, 0.3508], ["H", 0.6667, 0.1667, 0.3508], ["H", 0.8333, 0.5, 0.3508], ["H", 0.0, 0.8333, 0.3508], ["H", 1.0, 0.3333, 0.3508], ["Ga", 0.0078, 0.5047, 0.0007], ["Ga", 0.1682, 0.8328, 1.0], ["Ga", 0.0014, 0.9979, 0.9986], ["Ga", 0.1721, 0.3345, 0.0001], ["Ga", 0.3335, 0.6658, 0.0039], ["Ga", 0.3363, 0.1684, 0.0014], ["Ga", 0.4995, 0.4989, 0.9967], ["Ga", 0.6628, 0.8355, 0.9979], ["Ga", 0.502, 0.0037, 0.9997], ["Ga", 0.6731, 0.338, 0.0024], ["Ga", 0.8363, 0.6672, 0.9976], ["Ga", 0.8394, 0.1682, 0.0013], ["N", 0.1678, 0.6702, 0.0161], ["N", 0.3347, 0.0003, 0.014], ["N", 0.1665, 0.1641, 0.014], ["N", 0.3358, 0.4985, 0.0147], ["N", 0.5004, 0.8371, 0.0144], ["N", 0.5043, 0.3363, 0.0146], ["N", 0.6672, 0.6687, 0.011], ["N", 0.8337, 0.9964, 0.0133], ["N", 0.6717, 0.1677, 0.0141], ["N", 0.8383, 0.5038, 0.0147], ["N", 0.0007, 0.8337, 0.0133], ["N", 0.006, 0.3362, 0.0142], ["Ga", 0.1662, 0.6672, 0.0578], ["Ga", 0.3334, 0.9996, 0.0567], ["Ga", 0.1661, 0.1659, 0.0567], ["Ga", 0.334, 0.4989, 0.057], ["Ga", 0.5009, 0.8345, 0.057], ["Ga", 0.5006, 0.3346, 0.0569], ["Ga", 0.6665, 0.6666, 0.0551], ["Ga", 0.8334, 0.9986, 0.0563], ["Ga", 0.6672, 0.1666, 0.057], ["Ga", 0.8344, 0.5013, 0.0569], ["Ga", 0.9998, 0.8332, 0.0562], ["Ga", 0.0014, 0.3343, 0.0569], ["N", 0.0, 0.5, 0.0709], ["N", 0.1667, 0.8333, 0.0709], ["N", 0.0, 0.0, 0.0709], ["N", 0.1667, 0.3333, 0.0709], ["N", 0.3333, 0.6667, 0.0709], ["N", 0.3333, 0.1667, 0.0709], ["N", 0.5, 0.5, 0.0709], ["N", 0.6667, 0.8333, 0.0709], ["N", 0.5, 0.0, 0.0709], ["N", 0.6667, 0.3333, 0.0709], ["N", 0.8333, 0.6667, 0.0709], ["N", 0.8333, 0.1667, 0.0709], ["Ga", 0.0, 0.5, 0.1138], ["Ga", 0.1667, 0.8333, 0.1138], ["Ga", 0.0, 0.0, 0.1138], ["Ga", 0.1667, 0.3333, 0.1138], ["Ga", 0.3333, 0.6667, 0.1138], ["Ga", 0.3333, 0.1667, 0.1138], ["Ga", 0.5, 0.5, 0.1138], ["Ga", 0.6667, 0.8333, 0.1138], ["Ga", 0.5, 0.0, 0.1138], ["Ga", 0.6667, 0.3333, 0.1138], ["Ga", 0.8333, 0.6667, 0.1138], ["Ga", 0.8333, 0.1667, 0.1138], ["N", 0.1667, 0.6667, 0.1279], ["N", 0.3333, 1.0, 0.1279], ["N", 0.1667, 0.1667, 0.1279], ["N", 0.3333, 0.5, 0.1279], ["N", 0.5, 0.8333, 0.1279], ["N", 0.5, 0.3333, 0.1279], ["N", 0.6667, 0.6667, 0.1279], ["N", 0.8333, 1.0, 0.1279], ["N", 0.6667, 0.1667, 0.1279], ["N", 0.8333, 0.5, 0.1279], ["N", 0.0, 0.8333, 0.1279], ["N", 1.0, 0.3333, 0.1279], ["Ga", 0.1667, 0.6667, 0.1707], ["Ga", 0.3333, 1.0, 0.1707], ["Ga", 0.1667, 0.1667, 0.1707], ["Ga", 0.3333, 0.5, 0.1707], ["Ga", 0.5, 0.8333, 0.1707], ["Ga", 0.5, 0.3333, 0.1707], ["Ga", 0.6667, 0.6667, 0.1707], ["Ga", 0.8333, 1.0, 0.1707], ["Ga", 0.6667, 0.1667, 0.1707], ["Ga", 0.8333, 0.5, 0.1707], ["Ga", 0.0, 0.8333, 0.1707], ["Ga", 1.0, 0.3333, 0.1707], ["N", 0.0, 0.5, 0.1848], ["N", 0.1667, 0.8333, 0.1848], ["N", 0.0, 0.0, 0.1848], ["N", 0.1667, 0.3333, 0.1848], ["N", 0.3333, 0.6667, 0.1848], ["N", 0.3333, 0.1667, 0.1848], ["N", 0.5, 0.5, 0.1848], ["N", 0.6667, 0.8333, 0.1848], ["N", 0.5, 0.0, 0.1848], ["N", 0.6667, 0.3333, 0.1848], ["N", 0.8333, 0.6667, 0.1848], ["N", 0.8333, 0.1667, 0.1848], ["Ga", 0.0, 0.5, 0.2277], ["Ga", 0.1667, 0.8333, 0.2277], ["Ga", 0.0, 0.0, 0.2277], ["Ga", 0.1667, 0.3333, 0.2277], ["Ga", 0.3333, 0.6667, 0.2277], ["Ga", 0.3333, 0.1667, 0.2277], ["Ga", 0.5, 0.5, 0.2277], ["Ga", 0.6667, 0.8333, 0.2277], ["Ga", 0.5, 0.0, 0.2277], ["Ga", 0.6667, 0.3333, 0.2277], ["Ga", 0.8333, 0.6667, 0.2277], ["Ga", 0.8333, 0.1667, 0.2277], ["N", 0.1667, 0.6667, 0.2417], ["N", 0.3333, 1.0, 0.2417], ["N", 0.1667, 0.1667, 0.2417], ["N", 0.3333, 0.5, 0.2417], ["N", 0.5, 0.8333, 0.2417], ["N", 0.5, 0.3333, 0.2417], ["N", 0.6667, 0.6667, 0.2417], ["N", 0.8333, 1.0, 0.2417], ["N", 0.6667, 0.1667, 0.2417], ["N", 0.8333, 0.5, 0.2417], ["N", 0.0, 0.8333, 0.2417], ["N", 1.0, 0.3333, 0.2417], ["H", 0.3333, 1.0, 0.264], ["H", 0.1667, 0.1667, 0.264], ["H", 0.3333, 0.5, 0.264], ["H", 0.5, 0.8333, 0.264], ["H", 0.6667, 0.6667, 0.264], ["H", 0.6667, 0.1667, 0.264], ["H", 0.8333, 0.5, 0.264], ["H", 0.0, 0.8333, 0.264], ["H", 1.0, 0.3333, 0.264], ["O", 0.4265, 0.5132, 0.7857], ["O", 0.9876, 0.4954, 0.6542], ["O", 0.6914, 0.0501, 0.7604], ["O", 0.3661, 0.1878, 0.9614], ["O", 0.2898, 0.7759, 0.7062], ["Ti", 0.9808, 0.0358, 0.8257], ["O", 0.193, 0.052, 0.7498], ["O", 0.8364, 0.261, 0.8031], ["O", 0.9467, 0.7655, 0.7478], ["Ti", 0.6973, 0.7945, 0.8079], ["Ti", 0.0148, 0.1637, 0.9411], ["Ti", 0.6546, 0.0326, 0.6811], ["O", 0.9712, 0.2288, 0.9055], ["O", 0.6473, 0.3611, 0.8218], ["Ti", 0.1002, 0.3382, 0.726], ["O", 0.1779, 0.2959, 0.9594], ["Ti", 0.249, 0.3584, 0.7912], ["Al", 0.5425, 0.0606, 0.7702], ["Ti", 0.0215, 0.9414, 0.762], ["O", 0.3275, 0.2166, 0.6534], ["O", 0.2429, 0.2824, 0.9063], ["Ti", 0.2079, 0.6817, 0.938], ["O", 0.1724, 0.9939, 0.9067], ["O", 0.8306, 0.491, 0.7756], ["O", 0.9759, 0.3358, 0.6942], ["O", 0.8585, 0.6553, 0.9578], ["O", 0.8668, 0.6053, 0.8577], ["Ti", 0.1422, 0.393, 0.8888], ["O", 0.0153, 0.9253, 0.8029], ["Ti", 0.8145, 0.5789, 0.7422], ["O", 0.6466, 0.7751, 0.7668], ["O", 0.5632, 0.8797, 0.7079], ["O", 0.4948, 0.6032, 0.7063], ["O", 0.2238, 0.3353, 0.7537], ["O", 0.7529, 0.7883, 0.7111], ["Ti", 0.6565, 0.6869, 0.6767], ["O", 0.1599, 0.6983, 0.8639], ["O", 0.4916, 0.2818, 0.9156], ["O", 0.0984, 0.6038, 0.7575], ["O", 0.3776, 0.8222, 0.9217], ["O", 0.9059, 0.0165, 0.7539], ["O", 0.8121, 0.1528, 0.6533], ["Ti", 0.9767, 0.5749, 0.8816], ["O", 0.5442, 0.1004, 0.8105], ["Ti", 0.9693, 0.1523, 0.6761], ["Al", 0.3528, 0.3229, 0.9406], ["Ti", 0.3088, 0.8543, 0.8463], ["O", 0.6466, 0.8214, 0.6555], ["O", 0.6968, 0.353, 0.6541], ["O", 0.1594, 0.3471, 0.6536], ["O", 0.6808, 0.2872, 0.8697], ["O", 0.6788, 0.185, 0.6986], ["Ti", 0.6412, 0.9151, 0.8593], ["O", 0.4901, 0.504, 0.656], ["O", 0.7605, 0.1173, 0.8575], ["O", 0.987, 0.5406, 0.8172], ["Ti", 0.1372, 0.4896, 0.6704], ["Ti", 0.4269, 0.1944, 0.8241], ["O", 0.0085, 0.5161, 0.9607], ["O", 0.182, 0.5297, 0.9124], ["O", 0.046, 0.186, 0.8018], ["O", 0.8883, 0.1669, 0.9625], ["Ti", 0.7441, 0.7361, 0.8833], ["O", 0.4774, 0.916, 0.8634], ["O", 0.1002, 0.113, 0.8588], ["O", 0.8835, 0.8063, 0.9082], ["Ti", 0.706, 0.2187, 0.8302], ["Ti", 0.1601, 0.559, 0.834], ["Al", 0.8509, 0.4964, 0.9466], ["Ti", 0.3443, 0.3484, 0.6769], ["O", 0.5168, 0.0455, 0.9591], ["O", 0.2906, 0.732, 0.8183], ["O", 0.4679, 0.476, 0.9579], ["O", 0.6885, 0.3451, 0.9611], ["O", 0.4861, 0.9772, 0.6576], ["O", 0.3848, 0.6757, 0.7455], ["O", 0.8268, 0.4895, 0.7099], ["Ti", 0.5578, 0.9279, 0.9319], ["O", 0.0101, 0.9952, 0.956], ["O", 0.7482, 0.656, 0.8086], ["O", 0.7816, 0.6641, 0.6562], ["O", 0.6338, 0.5474, 0.8839], ["O", 0.5595, 0.7734, 0.8303], ["O", 0.5073, 0.1865, 0.7558], ["Ti", 0.368, 0.1556, 0.7311], ["O", 0.1847, 0.8474, 0.6553], ["O", 0.8007, 0.9914, 0.8075], ["O", 0.8441, 0.43, 0.9104], ["O", 0.0468, 0.6942, 0.9139], ["Al", 0.5262, 0.2054, 0.9462], ["O", 0.1214, 0.2162, 0.7028], ["Ti", 0.2409, 0.1415, 0.8816], ["O", 0.6766, 0.1121, 0.9145], ["Al", 0.5786, 0.3668, 0.8828], ["O", 0.1492, 0.4577, 0.7997], ["O", 0.6376, 0.5372, 0.746], ["O", 0.2955, 0.6486, 0.9652], ["Al", 0.8651, 0.135, 0.7784], ["O", 0.2408, 0.4721, 0.8551], ["O", 0.4066, 0.3159, 0.7099], ["Ti", 0.8041, 0.5368, 0.8173], ["Ti", 0.0403, 0.849, 0.9315], ["O", 0.626, 0.8656, 0.9592], ["O", 0.6437, 0.8371, 0.8943], ["O", 0.163, 0.8257, 0.9591], ["Ti", 0.8087, 0.3608, 0.6825], ["O", 0.309, 0.6433, 0.6584], ["O", 0.8057, 0.8599, 0.85], ["O", 0.4211, 0.2673, 0.8609], ["O", 0.3255, 0.2428, 0.804], ["Al", 0.3956, 0.6898, 0.7034], ["Ti", 0.5141, 0.5996, 0.7518], ["Ti", 0.7289, 0.9135, 0.7316], ["O", 0.9635, 0.3009, 0.7555], ["Al", 0.3207, 0.9094, 0.6791], ["O", 0.9926, 0.0392, 0.6531], ["Ti", 0.2759, 0.7517, 0.7477], ["Ti", 0.9873, 0.4563, 0.78], ["O", 0.2992, 0.0173, 0.8402], ["Ti", 0.8039, 0.2472, 0.893], ["O", 0.2243, 0.5062, 0.7069], ["O", 0.376, 0.9095, 0.7664], ["O", 0.8229, 0.0469, 0.7012], ["O", 0.3552, 0.0437, 0.7032], ["O", 0.9945, 0.4192, 0.8679]]}, "structure_after_r2scan": {"lattice_angstrom": [[9.567, 5.524, 0.0], [-9.567, 5.524, 0.0], [0.0, 0.0, 45.634]], "sites_fractional": [["Ga", 0.9981, 0.5021, 0.6133], ["Ga", 0.1703, 0.8356, 0.6172], ["Ga", 0.0007, 0.0018, 0.6144], ["Ga", 0.1672, 0.3333, 0.6118], ["Ga", 0.3326, 0.6666, 0.614], ["Ga", 0.3345, 0.1708, 0.6148], ["Ga", 0.5011, 0.5009, 0.6158], ["Ga", 0.6659, 0.8318, 0.6151], ["Ga", 0.4999, 0.9984, 0.6163], ["Ga", 0.67, 0.3359, 0.6153], ["Ga", 0.8307, 0.6669, 0.6163], ["Ga", 0.8326, 0.1662, 0.6135], ["N", 0.1664, 0.6681, 0.6005], ["N", 0.3368, 0.0045, 0.6018], ["N", 0.1673, 0.1669, 0.5998], ["N", 0.3354, 0.5007, 0.6003], ["N", 0.4997, 0.8333, 0.6012], ["N", 0.5039, 0.3363, 0.6013], ["N", 0.6653, 0.6665, 0.6007], ["N", 0.8316, 0.9985, 0.6006], ["N", 0.6649, 0.1656, 0.6014], ["N", 0.8337, 0.5038, 0.6006], ["N", 0.0009, 0.8336, 0.6027], ["N", 0.9987, 0.3336, 0.6], ["Ga", 0.1668, 0.6674, 0.5581], ["Ga", 0.334, 0.0006, 0.5587], ["Ga", 0.1669, 0.1663, 0.5574], ["Ga", 0.3346, 0.5007, 0.5577], ["Ga", 0.5002, 0.8336, 0.5582], ["Ga", 0.5008, 0.3341, 0.5584], ["Ga", 0.6665, 0.6665, 0.5582], ["Ga", 0.8329, 0.9994, 0.5579], ["Ga", 0.6657, 0.1662, 0.5583], ["Ga", 0.8331, 0.5009, 0.558], ["Ga", 0.0002, 0.8328, 0.559], ["Ga", 0.9996, 0.3334, 0.5574], ["N", 0.0, 0.5, 0.5439], ["N", 0.1667, 0.8333, 0.5439], ["N", 0.0, 0.0, 0.5439], ["N", 0.1667, 0.3333, 0.5439], ["N", 0.3333, 0.6667, 0.5439], ["N", 0.3333, 0.1667, 0.5439], ["N", 0.5, 0.5, 0.5439], ["N", 0.6667, 0.8333, 0.5439], ["N", 0.5, 0.0, 0.5439], ["N", 0.6667, 0.3333, 0.5439], ["N", 0.8333, 0.6667, 0.5439], ["N", 0.8333, 0.1667, 0.5439], ["Ga", 0.0, 0.5, 0.501], ["Ga", 0.1667, 0.8333, 0.501], ["Ga", 0.0, 0.0, 0.501], ["Ga", 0.1667, 0.3333, 0.501], ["Ga", 0.3333, 0.6667, 0.501], ["Ga", 0.3333, 0.1667, 0.501], ["Ga", 0.5, 0.5, 0.501], ["Ga", 0.6667, 0.8333, 0.501], ["Ga", 0.5, 0.0, 0.501], ["Ga", 0.6667, 0.3333, 0.501], ["Ga", 0.8333, 0.6667, 0.501], ["Ga", 0.8333, 0.1667, 0.501], ["N", 0.1667, 0.6667, 0.487], ["N", 0.3333, 1.0, 0.487], ["N", 0.1667, 0.1667, 0.487], ["N", 0.3333, 0.5, 0.487], ["N", 0.5, 0.8333, 0.487], ["N", 0.5, 0.3333, 0.487], ["N", 0.6667, 0.6667, 0.487], ["N", 0.8333, 1.0, 0.487], ["N", 0.6667, 0.1667, 0.487], ["N", 0.8333, 0.5, 0.487], ["N", 0.0, 0.8333, 0.487], ["N", 1.0, 0.3333, 0.487], ["Ga", 0.1667, 0.6667, 0.4441], ["Ga", 0.3333, 1.0, 0.4441], ["Ga", 0.1667, 0.1667, 0.4441], ["Ga", 0.3333, 0.5, 0.4441], ["Ga", 0.5, 0.8333, 0.4441], ["Ga", 0.5, 0.3333, 0.4441], ["Ga", 0.6667, 0.6667, 0.4441], ["Ga", 0.8333, 1.0, 0.4441], ["Ga", 0.6667, 0.1667, 0.4441], ["Ga", 0.8333, 0.5, 0.4441], ["Ga", 0.0, 0.8333, 0.4441], ["Ga", 1.0, 0.3333, 0.4441], ["N", 0.0, 0.5, 0.4301], ["N", 0.1667, 0.8333, 0.4301], ["N", 0.0, 0.0, 0.4301], ["N", 0.1667, 0.3333, 0.4301], ["N", 0.3333, 0.6667, 0.4301], ["N", 0.3333, 0.1667, 0.4301], ["N", 0.5, 0.5, 0.4301], ["N", 0.6667, 0.8333, 0.4301], ["N", 0.5, 0.0, 0.4301], ["N", 0.6667, 0.3333, 0.4301], ["N", 0.8333, 0.6667, 0.4301], ["N", 0.8333, 0.1667, 0.4301], ["Ga", 0.0, 0.5, 0.3872], ["Ga", 0.1667, 0.8333, 0.3872], ["Ga", 0.0, 0.0, 0.3872], ["Ga", 0.1667, 0.3333, 0.3872], ["Ga", 0.3333, 0.6667, 0.3872], ["Ga", 0.3333, 0.1667, 0.3872], ["Ga", 0.5, 0.5, 0.3872], ["Ga", 0.6667, 0.8333, 0.3872], ["Ga", 0.5, 0.0, 0.3872], ["Ga", 0.6667, 0.3333, 0.3872], ["Ga", 0.8333, 0.6667, 0.3872], ["Ga", 0.8333, 0.1667, 0.3872], ["N", 0.1667, 0.6667, 0.3732], ["N", 0.3333, 1.0, 0.3732], ["N", 0.1667, 0.1667, 0.3732], ["N", 0.3333, 0.5, 0.3732], ["N", 0.5, 0.8333, 0.3732], ["N", 0.5, 0.3333, 0.3732], ["N", 0.6667, 0.6667, 0.3732], ["N", 0.8333, 1.0, 0.3732], ["N", 0.6667, 0.1667, 0.3732], ["N", 0.8333, 0.5, 0.3732], ["N", 0.0, 0.8333, 0.3732], ["N", 1.0, 0.3333, 0.3732], ["H", 0.3333, 1.0, 0.3508], ["H", 0.1667, 0.1667, 0.3508], ["H", 0.3333, 0.5, 0.3508], ["H", 0.5, 0.8333, 0.3508], ["H", 0.6667, 0.6667, 0.3508], ["H", 0.6667, 0.1667, 0.3508], ["H", 0.8333, 0.5, 0.3508], ["H", 0.0, 0.8333, 0.3508], ["H", 1.0, 0.3333, 0.3508], ["Ga", 0.0046, 0.5029, 0.0006], ["Ga", 0.1665, 0.8313, 0.9999], ["Ga", 0.0003, 0.9959, 0.9989], ["Ga", 0.1688, 0.3334, 0.001], ["Ga", 0.3311, 0.6638, 0.0039], ["Ga", 0.3354, 0.168, 0.0007], ["Ga", 0.4983, 0.4986, 0.9971], ["Ga", 0.6612, 0.8337, 0.9985], ["Ga", 0.5007, 0.0017, 0.999], ["Ga", 0.6696, 0.3352, 0.0013], ["Ga", 0.834, 0.6644, 0.9971], ["Ga", 0.8371, 0.166, 0.0014], ["N", 0.1655, 0.6685, 0.016], ["N", 0.3337, 1.0, 0.0134], ["N", 0.1659, 0.1633, 0.0139], ["N", 0.3343, 0.497, 0.0149], ["N", 0.4981, 0.8356, 0.0144], ["N", 0.5026, 0.335, 0.0143], ["N", 0.6663, 0.6674, 0.0112], ["N", 0.833, 0.9954, 0.0134], ["N", 0.6697, 0.1663, 0.0137], ["N", 0.8348, 0.5007, 0.0143], ["N", 0.9987, 0.8311, 0.0131], ["N", 0.0033, 0.3345, 0.0143], ["Ga", 0.1658, 0.6671, 0.0577], ["Ga", 0.3334, 0.9997, 0.0565], ["Ga", 0.1663, 0.1657, 0.0568], ["Ga", 0.3339, 0.4989, 0.0572], ["Ga", 0.5004, 0.8345, 0.057], ["Ga", 0.5005, 0.3344, 0.0567], ["Ga", 0.6666, 0.6664, 0.0553], ["Ga", 0.8333, 0.9985, 0.0565], ["Ga", 0.6668, 0.1666, 0.0568], ["Ga", 0.8337, 0.5007, 0.0567], ["Ga", 0.9994, 0.8326, 0.0562], ["Ga", 0.0009, 0.3342, 0.057], ["N", 0.0, 0.5, 0.0709], ["N", 0.1667, 0.8333, 0.0709], ["N", 0.0, 0.0, 0.0709], ["N", 0.1667, 0.3333, 0.0709], ["N", 0.3333, 0.6667, 0.0709], ["N", 0.3333, 0.1667, 0.0709], ["N", 0.5, 0.5, 0.0709], ["N", 0.6667, 0.8333, 0.0709], ["N", 0.5, 0.0, 0.0709], ["N", 0.6667, 0.3333, 0.0709], ["N", 0.8333, 0.6667, 0.0709], ["N", 0.8333, 0.1667, 0.0709], ["Ga", 0.0, 0.5, 0.1138], ["Ga", 0.1667, 0.8333, 0.1138], ["Ga", 0.0, 0.0, 0.1138], ["Ga", 0.1667, 0.3333, 0.1138], ["Ga", 0.3333, 0.6667, 0.1138], ["Ga", 0.3333, 0.1667, 0.1138], ["Ga", 0.5, 0.5, 0.1138], ["Ga", 0.6667, 0.8333, 0.1138], ["Ga", 0.5, 0.0, 0.1138], ["Ga", 0.6667, 0.3333, 0.1138], ["Ga", 0.8333, 0.6667, 0.1138], ["Ga", 0.8333, 0.1667, 0.1138], ["N", 0.1667, 0.6667, 0.1279], ["N", 0.3333, 1.0, 0.1279], ["N", 0.1667, 0.1667, 0.1279], ["N", 0.3333, 0.5, 0.1279], ["N", 0.5, 0.8333, 0.1279], ["N", 0.5, 0.3333, 0.1279], ["N", 0.6667, 0.6667, 0.1279], ["N", 0.8333, 1.0, 0.1279], ["N", 0.6667, 0.1667, 0.1279], ["N", 0.8333, 0.5, 0.1279], ["N", 0.0, 0.8333, 0.1279], ["N", 1.0, 0.3333, 0.1279], ["Ga", 0.1667, 0.6667, 0.1707], ["Ga", 0.3333, 1.0, 0.1707], ["Ga", 0.1667, 0.1667, 0.1707], ["Ga", 0.3333, 0.5, 0.1707], ["Ga", 0.5, 0.8333, 0.1707], ["Ga", 0.5, 0.3333, 0.1707], ["Ga", 0.6667, 0.6667, 0.1707], ["Ga", 0.8333, 1.0, 0.1707], ["Ga", 0.6667, 0.1667, 0.1707], ["Ga", 0.8333, 0.5, 0.1707], ["Ga", 0.0, 0.8333, 0.1707], ["Ga", 1.0, 0.3333, 0.1707], ["N", 0.0, 0.5, 0.1848], ["N", 0.1667, 0.8333, 0.1848], ["N", 0.0, 0.0, 0.1848], ["N", 0.1667, 0.3333, 0.1848], ["N", 0.3333, 0.6667, 0.1848], ["N", 0.3333, 0.1667, 0.1848], ["N", 0.5, 0.5, 0.1848], ["N", 0.6667, 0.8333, 0.1848], ["N", 0.5, 0.0, 0.1848], ["N", 0.6667, 0.3333, 0.1848], ["N", 0.8333, 0.6667, 0.1848], ["N", 0.8333, 0.1667, 0.1848], ["Ga", 0.0, 0.5, 0.2277], ["Ga", 0.1667, 0.8333, 0.2277], ["Ga", 0.0, 0.0, 0.2277], ["Ga", 0.1667, 0.3333, 0.2277], ["Ga", 0.3333, 0.6667, 0.2277], ["Ga", 0.3333, 0.1667, 0.2277], ["Ga", 0.5, 0.5, 0.2277], ["Ga", 0.6667, 0.8333, 0.2277], ["Ga", 0.5, 0.0, 0.2277], ["Ga", 0.6667, 0.3333, 0.2277], ["Ga", 0.8333, 0.6667, 0.2277], ["Ga", 0.8333, 0.1667, 0.2277], ["N", 0.1667, 0.6667, 0.2417], ["N", 0.3333, 1.0, 0.2417], ["N", 0.1667, 0.1667, 0.2417], ["N", 0.3333, 0.5, 0.2417], ["N", 0.5, 0.8333, 0.2417], ["N", 0.5, 0.3333, 0.2417], ["N", 0.6667, 0.6667, 0.2417], ["N", 0.8333, 1.0, 0.2417], ["N", 0.6667, 0.1667, 0.2417], ["N", 0.8333, 0.5, 0.2417], ["N", 0.0, 0.8333, 0.2417], ["N", 1.0, 0.3333, 0.2417], ["H", 0.3333, 1.0, 0.264], ["H", 0.1667, 0.1667, 0.264], ["H", 0.3333, 0.5, 0.264], ["H", 0.5, 0.8333, 0.264], ["H", 0.6667, 0.6667, 0.264], ["H", 0.6667, 0.1667, 0.264], ["H", 0.8333, 0.5, 0.264], ["H", 0.0, 0.8333, 0.264], ["H", 1.0, 0.3333, 0.264], ["O", 0.468, 0.5292, 0.791], ["O", 0.9967, 0.4889, 0.6543], ["O", 0.7185, 0.0442, 0.7635], ["O", 0.3643, 0.1926, 0.9601], ["O", 0.3161, 0.7738, 0.7066], ["Ti", 0.0523, 0.0606, 0.8217], ["O", 0.224, 0.06, 0.7465], ["O", 0.865, 0.2533, 0.8039], ["O", 0.982, 0.7637, 0.7476], ["Ti", 0.719, 0.7983, 0.8088], ["Ti", 0.0062, 0.1547, 0.9416], ["Ti", 0.6752, 0.0358, 0.6824], ["O", 0.9776, 0.2185, 0.9049], ["O", 0.6698, 0.359, 0.8193], ["Ti", 0.133, 0.3518, 0.7261], ["O", 0.1683, 0.2941, 0.96], ["Ti", 0.2894, 0.3784, 0.7907], ["Al", 0.567, 0.056, 0.7714], ["Ti", 0.0577, 0.9432, 0.7603], ["O", 0.3339, 0.2137, 0.6539], ["O", 0.2612, 0.289, 0.9065], ["Ti", 0.2012, 0.6745, 0.9389], ["O", 0.1822, 0.9928, 0.9066], ["O", 0.8567, 0.4852, 0.7742], ["O", 0.0024, 0.3465, 0.6967], ["O", 0.8501, 0.6474, 0.9572], ["O", 0.8708, 0.5769, 0.8569], ["Ti", 0.1541, 0.3903, 0.8892], ["O", 0.0851, 0.9433, 0.8006], ["Ti", 0.8418, 0.5791, 0.7421], ["O", 0.676, 0.7746, 0.7667], ["O", 0.5893, 0.8816, 0.7095], ["O", 0.5273, 0.6106, 0.7093], ["O", 0.2826, 0.3797, 0.7523], ["O", 0.7852, 0.7931, 0.7102], ["Ti", 0.6753, 0.6881, 0.6771], ["O", 0.1648, 0.694, 0.8649], ["O", 0.4855, 0.23, 0.9091], ["O", 0.1212, 0.5902, 0.7553], ["O", 0.3697, 0.8122, 0.9227], ["O", 0.9347, 0.0131, 0.7541], ["O", 0.833, 0.165, 0.6546], ["Ti", 0.9825, 0.5588, 0.8822], ["O", 0.5629, 0.0982, 0.8111], ["Ti", 0.9917, 0.162, 0.6765], ["Al", 0.3337, 0.3255, 0.9434], ["Ti", 0.3143, 0.8583, 0.8499], ["O", 0.6625, 0.8216, 0.656], ["O", 0.7079, 0.3497, 0.6546], ["O", 0.1635, 0.3455, 0.6531], ["O", 0.6935, 0.2769, 0.8679], ["O", 0.6994, 0.187, 0.6997], ["Ti", 0.6399, 0.9027, 0.8606], ["O", 0.496, 0.5055, 0.6569], ["O", 0.763, 0.0986, 0.8574], ["O", 0.0099, 0.5409, 0.8162], ["Ti", 0.1566, 0.4967, 0.67], ["Ti", 0.4578, 0.2115, 0.8251], ["O", 0.001, 0.5109, 0.9606], ["O", 0.1742, 0.5217, 0.9127], ["O", 0.09, 0.2006, 0.7979], ["O", 0.8796, 0.1614, 0.9621], ["Ti", 0.7223, 0.7216, 0.8914], ["O", 0.474, 0.8989, 0.8671], ["O", 0.1401, 0.1256, 0.858], ["O", 0.8899, 0.8184, 0.9084], ["Ti", 0.7263, 0.2131, 0.8298], ["Ti", 0.1808, 0.5673, 0.8346], ["Al", 0.8434, 0.4894, 0.9458], ["Ti", 0.3573, 0.3449, 0.6782], ["O", 0.5126, 0.0393, 0.9584], ["O", 0.3049, 0.7456, 0.8203], ["O", 0.4645, 0.4767, 0.9582], ["O", 0.6779, 0.3395, 0.9597], ["O", 0.5075, 0.9757, 0.6576], ["O", 0.4089, 0.6798, 0.748], ["O", 0.8475, 0.4915, 0.7091], ["Ti", 0.5536, 0.9132, 0.9314], ["O", 0.0111, 0.9945, 0.9565], ["O", 0.7841, 0.6666, 0.8079], ["O", 0.7925, 0.6588, 0.6559], ["O", 0.6499, 0.534, 0.8925], ["O", 0.5843, 0.8264, 0.8232], ["O", 0.5405, 0.1841, 0.7548], ["Ti", 0.4039, 0.1568, 0.7298], ["O", 0.2024, 0.8464, 0.6556], ["O", 0.8608, 0.9847, 0.8099], ["O", 0.8438, 0.416, 0.9103], ["O", 0.0424, 0.6885, 0.9137], ["Al", 0.5167, 0.1937, 0.9447], ["O", 0.1512, 0.228, 0.703], ["Ti", 0.2776, 0.1442, 0.8829], ["O", 0.6828, 0.0983, 0.9142], ["Al", 0.5979, 0.3588, 0.8837], ["O", 0.1816, 0.4675, 0.8004], ["O", 0.6638, 0.5374, 0.7476], ["O", 0.2874, 0.6355, 0.9655], ["Al", 0.896, 0.1323, 0.7788], ["O", 0.2598, 0.4846, 0.8574], ["O", 0.436, 0.3165, 0.7091], ["Ti", 0.8263, 0.5359, 0.8163], ["Ti", 0.0438, 0.8468, 0.93], ["O", 0.622, 0.8571, 0.9598], ["O", 0.6268, 0.8252, 0.8993], ["O", 0.1604, 0.8195, 0.9592], ["Ti", 0.8266, 0.3607, 0.6817], ["O", 0.31, 0.6433, 0.6544], ["O", 0.7454, 0.7963, 0.8546], ["O", 0.4539, 0.301, 0.8582], ["O", 0.351, 0.2464, 0.8028], ["Al", 0.4275, 0.6949, 0.7077], ["Ti", 0.5392, 0.5958, 0.7538], ["Ti", 0.759, 0.9129, 0.7319], ["O", 0.9956, 0.297, 0.7562], ["Al", 0.3414, 0.9035, 0.6786], ["O", 0.0054, 0.0437, 0.6535], ["Ti", 0.2962, 0.7515, 0.7484], ["Ti", 0.0116, 0.4512, 0.7801], ["O", 0.3311, 0.0398, 0.8477], ["Ti", 0.8096, 0.2333, 0.8934], ["O", 0.2614, 0.5131, 0.7043], ["O", 0.3957, 0.9102, 0.7666], ["O", 0.8467, 0.0538, 0.7019], ["O", 0.3863, 0.042, 0.7021], ["O", 0.0035, 0.408, 0.8675]]}, "definitions": "The barrier for holes is the channel's valence edge less the insulator's, and that for electrons is the insulator's conduction edge less the channel's. By our own rule, the glass's valence edge passes over one filled level for every 20 anions, which in oxides usually puts it 0.2 to 0.7 eV under the highest, and with nitrogen can put it further. Its conduction edge passes over up to as many empty levels that are spread over fewer than ten atoms.", "run_times": ["r²SCAN and HSE06 on the channel's crystal (4 atoms): 11 s on 16 vCPUs (Intel Xeon).", "melt, quench and vibrations of the glass with PET-MAD, 6 runs (116 atoms): 2,775 to 2,867 s each on 4 vCPUs (AMD EPYC).", "r²SCAN relaxation of the glass in the DFT code, 6 runs (116 atoms): 217 to 786 s each on 16 vCPUs (AMD EPYC, Intel Xeon).", "levels of the glass in the DFT code, once with HSE06 and twice with dielectric-dependent PBE0, 6 runs (116 atoms): 371 to 501 s each on 16 vCPUs (AMD EPYC, Intel Xeon).", "melt and quench of the insulator on the channel with PET-MAD, 10 runs (293 atoms): 1,345 to 2,714 s each on 16 vCPUs (AMD EPYC, Intel Xeon).", "r²SCAN relaxation of the stack in the DFT code, 10 runs (383 atoms): 422 to 1,247 s each on 16 vCPUs (AMD EPYC, Intel Xeon)."]}